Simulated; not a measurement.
{"fragment": "CH2CC", "formula": "C3H2", "face": "NiAl(100)", "about": "Part of a network of reactions for the thermal atomic layer deposition of NiAl on itself. The slab was cut from the crystal at rev-vdW-DF2's lattice (a = 2.881 Å), and is 8.6 Å thick, with its lowest 57% of atoms held and Al outermost. In rev-vdW-DF2 its surface energy is 26% above that of the lowest face that was tried, (110), at chemical potentials midway between those of the film's equilibria with its two neighbouring solids. In rev-vdW-DF2's tests of this slab with Cl, CO and an adatom, a finer k-mesh than the energies' moved an energy of adsorption by up to 0.02 eV (1.4%), a wider cell (where the site was the same) by 0.007 eV (0.4%), and more held layers by 0.03 eV (1.9%), where the percentages are of those energies' mean size.", "method": "Plane-wave PAW DFT. rev-vdW-DF2 made the structures and vibrations, from starts that learned potentials proposed, and r²SCAN+rVV10, optB88-vdW and RPBE are single points on those structures. optB88-vdW is close kin to rev-vdW-DF2, so their agreement shows little, and RPBE has no dispersion, so it binds large fragments too weakly. A star marks what is adsorbed. Each fragment is alone in its cell on a clean face, where a film that grows is crowded and rough. Energies are electronic, with no zero-point energy unless they say so. The slab is Al48Ni36, with its lowest 48 atoms held, in a cell of 1.00 nm² by 25 Å, with a dipole correction. Its k-mesh is 2×2 shifted for structures and 3×3 shifted for energies, which are extrapolated from a Gaussian smearing of 0.2 eV. Each energy had a search for lower electronic states. rev-vdW-DF2's also tested for a magnet, and the other methods have spin only where it found one. Free molecules and solids were relaxed in rev-vdW-DF2 too, in cells and meshes of their own, and each method has one cutoff for them and the slab. Atoms count as bonded within 1.22 times the sum of their covalent radii plus 0.1 Å, and hollows of different stacking aren't told apart. Wavenumbers are with the slab held still, so by the reduced mass the stretch of a bond to one of its atoms is too low, by up to about half where that atom is much the lighter.", "search": "The learned potential PET-MAD relaxed 112 starts, which were made by docking it at random sites. It then tried 64 changes to the lowest. Another learned potential relaxed 144 more starts. DFT relaxed 2 of the proposed structures.", "known_errors": ["Against 9 binding energies of H, O and small molecules on Ru, Rh and Ir, derived from measurements, the mean absolute error was 0.33 eV (29% of the mean size) in rev-vdW-DF2, 0.49 (43%) in r²SCAN+rVV10, 0.33 (29%) in optB88-vdW and 0.29 (25%) in RPBE. In rev-vdW-DF2, all of them were too strong. RPBE's error is mostly that of NH₃ and two alkanes, which it binds too weakly or not at all. In rev-vdW-DF2, 7 differences between them of over 0.2 eV (0.61 on average) were 25% off, and 100% had the right sign. So rev-vdW-DF2 missed our pass mark (0.2 eV and 25%, with differences under 50% off and 85% right in sign). Trends between faces are barely tested. No measured case had a halogen, a precursor or a large ligand, or was on Mo or a compound.", "A random 75 early fragments were searched again, about three times as hard and from another seed. In rev-vdW-DF2 that found a state over 0.1 eV lower (3% of a mean formation energy) in 6 of them, by at most 0.8 eV. The larger ones among them had had about 50 to 65 starts on PET-MAD, where later ones have 112."], "first_starts_that_became_something_else_on_PET-MAD": {"cyclo[CCCH2]*": 2}, "formation_energy_eV": {"reaction": "3 CH4(g) → CH2CC* + 5 H2(g)", "rev-vdW-DF2": 3.12, "r²SCAN+rVV10": 3.48, "optB88-vdW": 3.01, "RPBE": 4.06, "range": "1.05 eV, 31% of their mean size (0.47 eV without RPBE)", "signs": "agree"}, "in_rev-vdW-DF2": {"bonded": "C to 2 Al and 1 Ni; C to 2 Al; C to 1 Al", "bonds_to_the_slab_Å": {"C1–Al(s)": [1.95, 1.97], "C1–Ni(s)": [2.34], "C2–Al(s)": [2.01, 2.29], "C3–Al(s)": [2.12]}, "own_bonds_Å": {"C1–C2": 1.42, "C2–C3": 1.42, "C3–H4": 1.1, "C3–H5": 1.09}, "bader_charge_e": -2.63, "bader_charges_e": {"C1": -1.48, "C2": -0.73, "C3": -0.47, "H4": 0.03, "H5": 0.02}, "work_function_eV": {"clean": 4.22, "with_it": 4.26}, "d_band_centre_of_the_bonded_atoms_when_clean_eV": -1.98, "largest_move_of_a_slab_atom_Å": 0.13, "poses_and_their_eV_above_it_on_the_structures_mesh": [["C to 2 Al and 1 Ni; C to 2 Al; C to 1 Al", 0.0], ["C to 2 Al; C to 1 Al (×2)", 0.38]], "structure_Å": "C1 0.00 0.00 0.88; C2 1.15 -0.64 1.41; C3 1.09 -1.89 2.09; H4 0.17 -2.14 2.62; H5 2.01 -2.31 2.51; Ni(s) 0.47 -0.39 -1.38; Al(s) -1.63 -0.74 0.07; Al(s) -0.01 1.73 -0.02; Al(s) 2.52 0.03 0.10; Al(s) 0.90 -2.47 0.06"}, "run_times": ["a search for a fragment's poses with the learned potential PET-MAD (89 atoms): 398 s on 16 vCPUs (AMD EPYC).", "relaxations with a learned potential, and not DFT (89 atoms): 18 s on one shared H100.", "rev-vdW-DF2 relaxation of a slab, 3 runs (84 to 89 atoms): 53 to 153 s each on 16 vCPUs (AMD EPYC, Intel Xeon).", "rev-vdW-DF2 single point on a slab, with a search for lower electronic states, 3 runs (84 to 89 atoms): 25 to 702 s each on 16 vCPUs (AMD EPYC, Intel Xeon).", "r²SCAN+rVV10 single point on a slab, with a search for lower electronic states, 2 runs (84 to 89 atoms): 113 to 214 s each on 16 vCPUs (AMD EPYC, Intel Xeon).", "optB88-vdW single point on a slab, with a search for lower electronic states, 2 runs (84 to 89 atoms): 37 to 43 s each on 16 vCPUs (AMD EPYC).", "RPBE single point on a slab, with a search for lower electronic states, 2 runs (84 to 89 atoms): 36 to 58 s each on 16 vCPUs (AMD EPYC, Intel Xeon).", "rev-vdW-DF2 force constants of an adsorbate by finite differences in the DFT code (89 atoms): 659 s on 16 vCPUs (Intel Xeon)."]}